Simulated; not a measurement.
{"formula": "FeB", "space_group": "Cmcm", "property": "electric field gradients and quadrupole couplings", "method": {"name": "r²SCAN", "program": "dft", "known_error": "In our tests on 74 crystals, none a known magnet or with a U, 83 quadrupole couplings lay typically 10% from the measured ones, but small ones can be far off, and in four salts with nearly degenerate d orbitals Fe's Mössbauer splittings were mostly 1.6 to 3 times too large."}, "notes": ["The gradients are for atoms at rest. Vzz is the tensor's principal value of largest size. A coupling is the size of eQVzz/h, for the isotope's tabulated quadrupole moment Q (Stone, IAEA, INDC(NDS)-0833, 2021).", "The gradients are those of the magnetic state, whose order, uneven filling of the orbitals or slight distortion can give a site a gradient or an asymmetry that the structure's symmetry forbids. Where it makes a site's atoms differ, the largest is given. An NQR line leaves out the hyperfine field of that order, which would split it.", "The remaining notes are on the crystal's structure and ground state.", "r²SCAN can give a metal moments that are too large, or that the real one lacks, and can choose the wrong order."], "caution": "Some of these results are doubtful; see the notes after them.", "structure": {"cell": {"a": 2.905, "b": 7.593, "c": 2.922}, "sites": [["Fe", "4c", 0, 0.1457, 0.25], ["B", "4c", 0, 0.4336, 0.25]], "relaxed_in": "r²SCAN", "starting_structure": "a calculated one from the Materials Project"}, "values": {"sites": {"Fe": {"Vzz_1e21_V_per_m2": -2.26, "asymmetry": 0.12}, "B": {"Vzz_1e21_V_per_m2": -0.27, "asymmetry": 0.98, "isotope": "11B", "quadrupole_coupling_size_MHz": 0.267, "highest_NQR_line_MHz": 0.153}}}, "ground_state": {"method": "r²SCAN", "program": "dft", "energy_above_hull_meV_per_atom": 0, "magnetic_order": "ferromagnetic"}, "notes_on_the_results": {"notes": ["By Löwdin's projections, B's p orbital along the axis of Vzz holds 0.91 electrons, and the two across it 0.95 each on average. These counts move charge from anions to cations, so they compare only between sites with like neighbours, and to about 0.03 electron. So small an imbalance says little about the gradient.", "At Fe, a coarser mesh of k-points may change the gradient by up to a quarter, or by 0.04 × 10²¹ V/m² where it is small.", "Where the asymmetry is near 1, Vzz's sign and axis say little."]}, "run_times": {"this_property": ["r²SCAN single point with electric field gradients, 2 runs (4 atoms, spin-polarised): 32 s (12,348 k-points) and 1.8 min (32,256 k-points) on 16 vCPUs.", "r²SCAN single point (4 atoms, 6,912 k-points, spin-polarised): 13 s on 16 vCPUs (AMD EPYC).", "Together these used 40 vCPU-minutes."]}}